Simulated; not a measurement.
{"formula": "WCr4Al", "space_group": "F-43m", "property": "relaxed structure and formation energy", "method": {"name": "r²SCAN", "program": "dft", "known_error": "On alloys and other crystals with few anions or none in our tests, it missed measured formation enthalpies by 0.05 eV per atom and volumes by 1.5% on average. Its competing phases and elements may have used any of our builds. Put on one zero, their energies agreed within 0.13 meV per atom in nine of ten, but about one magnetic run in fifty ended in another state."}, "notes": ["A learned potential took the relaxation's first steps, and DFT finished it. No distortion of lower symmetry was looked for, except any that an order of spins or orbitals brings, so the crystal may be unstable against one.", "The values with spin–orbit coupling rest on a further run, with no atom moved. All the others leave it out.", "The hull is built from a list of measured and predicted phases of these elements, in the same method. Most of those were relaxed by a learned potential and then loosely by DFT, which in a few left the potential's cell as it was.", "In our tests the cohesive energies of 22 transition metals missed by 0.4 eV per atom on average, and a compound carries its elements' errors in proportion.", "The states at the Fermi level are averaged over about 0.1 eV.", "The formation energy is relative to bcc W, antiferromagnetic bcc Cr and fcc Al.", "Our list of phases has no other structure of this formula, so none was compared.", "r²SCAN puts the magnetic metals Cr, Fe and Co too low in energy beside many of their compounds, so one that has been made can seem unstable, most of all where that element is among its competing phases. In our tests, the formation energies of CoSb, Co₂P, Zr₂Co, HfCo₂, FeGe, FeSi and Cr₃Si lay about 0.1 to 0.2 eV per atom above measured ones, but those of Pt's alloys with Cr or Fe (CrPt₃, FePt, FePt₃ and Fe₃Pt) lay about as far below."], "values": {"formation_energy_eV_per_atom": 0.135, "energy_above_hull_meV_per_atom": 229, "cohesive_energy_eV_per_atom": 4.12, "band_gap_eV": 0.0, "states_at_fermi_level_per_eV_per_atom": 0.52, "unenhanced_sommerfeld_coefficient_mJ_per_K2_per_mol_of_atoms": 1.24, "density_g_per_cm3": 9.16, "volume_Å3_per_atom": 12.65, "magnetic_order": "none", "formation_energy_with_spin_orbit_eV_per_atom": 0.14, "band_gap_with_spin_orbit_eV": 0.0, "states_at_fermi_level_with_spin_orbit_per_eV_per_atom": 0.52, "dimensions_of_bonding": 3, "is_polar": false, "nearest_neighbours_Å": {"Cr–Cr": 2.37, "Cr–Al": 2.79, "W–Cr": 2.79}, "neighbours": {"W": "12 Cr at 2.79 Å and 4 Al at 2.91 Å", "Cr": "6 Cr (3 at 2.37 and 3 at 2.38 Å), 3 Al at 2.79 Å and 3 W at 2.79 Å [icosahedron]", "Al": "12 Cr at 2.79 Å and 4 W at 2.91 Å"}, "lowest_mixture_of_other_formulas": [{"formula": "Cr4Al", "space_group": "I4/m", "share_of_atoms": 0.833, "formation_energy_eV_per_atom": -0.113, "structure_is_from": "Alexandria"}, {"formula": "W", "share_of_atoms": 0.167}], "energy_above_that_mixture_meV_per_atom": 229}, "structure": {"cell": {"a": 6.721}, "sites": [["W", "4a", 0, 0, 0], ["Cr", "16e", 0.6247, 0.6247, 0.6247], ["Al", "4c", 0.25, 0.25, 0.25]], "relaxed_in": "r²SCAN", "before_relaxation": {"source": "a calculated one from the Alexandria database", "space_group": "F-43m", "cell": {"a": 6.768}, "sites": [["W", "4a", 0, 0, 0], ["Cr", "16e", 0.6246, 0.6246, 0.6246], ["Al", "4c", 0.25, 0.25, 0.25]]}}, "notes_on_the_results": {"notes": ["No lower state came from starting with parallel or opposed spins."]}, "run_times": {"relaxation_and_ground_state": ["The learned potential PET-OMat, first guess at the structure, which DFT may not use (6 atoms): 9 s on 4 vCPUs (Intel Xeon).", "r²SCAN single point, 18 runs: from 6 s (6 atoms, 432 k-points, light settings) to 87 s (12 atoms, 216 k-points, spin-polarised, light settings) on 4 vCPUs (Intel Xeon), summing to 8.3 min.", "r²SCAN relaxation (6 atoms, 8×8×8 k-mesh, 5 steps): 11 s on 4 vCPUs (Intel Xeon).", "r²SCAN relaxation, 2 runs (12 atoms, 216 k-points, spin-polarised, 6 steps): 25 to 80 s each on 16 vCPUs.", "r²SCAN single point with band energies (6 atoms, 8×8×8 k-mesh, bands at 108 k-points): 23 s on 4 vCPUs (Intel Xeon).", "r²SCAN single point with density of states (6 atoms, 6×6×6 k-mesh, 12×12×12 k-mesh for the density of states): 15 s on 4 vCPUs (Intel Xeon).", "r²SCAN+SOC single point with density of states (6 atoms, 6×6×6 k-mesh, 12×12×12 k-mesh for the density of states): 6 s on 16 vCPUs (AMD EPYC).", "Together these used 67 vCPU-minutes."]}}